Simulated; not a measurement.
{"material": "amorphous Si₈₄Al₁₆ oxynitride with 60% N", "family": "silicate glasses and oxynitrides", "design": {"base": "Si", "second": "Al", "second_percent": 16, "third": null, "third_percent": 0, "fourth": null, "fourth_percent": 0, "nitrogen": 60}, "nominal_atomic_percent": {"Al": 6.46, "N": 35.78, "O": 23.85, "Si": 33.91}, "method": "One cell of this glass, which learned potentials quenched from the melt and DFT then relaxed. One cell's values scatter about the glass's. Springs kept the hot anions from pairing. So fast a quench leaves more disorder than a real glass has, and the composition may really crystallise or unmix. VASP then calculated the cells in r²SCAN+rVV10 at one k-point, without spin. A cell counts as relaxed if no force is over 0.15 eV/Å. A learned potential proposes how the ions follow a strain or a field, and directions in which it slides are pinned. That can leave one cell's modulus a fifth too high. The moduli are Voigt's averages, an upper bound. Neighbours are counted within 1.32 times the cation's usual distance to its three nearest anions, and their means are over the cations. The mean bond length averages each kind of bond's median. The formation energy is from the elements' crystals and molecules, whose runs had their own cutoff and k-meshes, with no correction. The electrons' responses are plain r²SCAN's. The spectrum is of independent electrons on a finer mesh, with the empty bands raised by HSE06's shift. Tauc's line is fitted where α is 30,000 to 200,000 per cm, and no gap is given where it ends well below the cells' lowest transitions. The index is at 633 nm, from ε∞ in a finite field, with that spectrum's dispersion.", "check_against_measurements": {"summary": "Against measurements on dense films and bulk glasses of oxides and oxynitrides, this method's mean error, and its root-mean-square error in a change, were: density 1% low and 5% (45 cases); Young's modulus 18% low and 21% (29 cases); index 1% high and 3% (34 cases); dielectric constant κ 3% low and 37% (76 cases); Tauc gap 13% low and 23% (31 cases, and 1 with no value). Over amorphous materials of all sorts, they were 1% high and 2% for 50 bond lengths, and 1% high and 13% for 53 coordination numbers. No formation energy or thermal conductivity was compared.", "properties": {"density": {"bar": "met", "least_change_taken_as_resolved": "12%"}, "Young's modulus": {"bar": "missed, with an error in a change of 21% (23% among films), against a bar of 11% and 64% for predicting no change", "least_change_taken_as_resolved": "26%"}, "refractive index": {"bar": "missed, with an error in a change of 4.1% among films, against a bar of 3.5% and 19% for predicting no change", "least_change_taken_as_resolved": "7%"}, "dielectric constant κ": {"bar": "missed, with an error in a change of 37% (45% among films), against a bar of 15% and 90% for predicting no change", "least_change_taken_as_resolved": "45%"}, "Tauc gap": {"bar": "missed, with an error in a change of 23%, against a bar of 9% and 39% for predicting no change", "least_change_taken_as_resolved": "26%"}, "mean bond length": {"bar": "missed, with an error in a change of 2.7% among films, against a bar of 2% and 22% for predicting no change", "least_change_taken_as_resolved": "4%"}, "mean coordination number": {"bar": "missed, with an error in a change of 13% (15% among films), against a bar of 10% and 69% for predicting no change", "least_change_taken_as_resolved": "17%"}}}, "atoms_in_the_cell": {"Al": 7, "N": 37, "O": 25, "Si": 35}, "density_g_per_cm3": 2.9, "youngs_modulus_gpa": 198.979, "mean_coordination": 4.024, "mean_bond_length_angstrom": 1.729, "formation_energy_ev_per_atom": -1.793, "bulk_modulus_gpa": 136.054, "shear_modulus_gpa": 79.196, "failures": [], "structure_from_the_learned_potential": {"cubic_cell_side_angstrom": 10.625, "positions_angstrom": {"Al": [[3.065, 4.262, 5.103], [8.157, 1.037, 8.37], [0.361, 0.647, 2.862], [4.618, 1.522, 6.035], [8.472, 7.463, 0.287], [9.15, 9.537, 5.224], [3.019, 8.566, 8.464]], "N": [[4.316, 5.063, 0.554], [6.076, 1.354, 4.956], [10.19, 3.629, 6.838], [8.45, 3.775, 1.115], [8.563, 4.39, 8.992], [8.052, 7.204, 9.077], [0.996, 0.846, 6.454], [7.2, 10.08, 8.635], [8.182, 8.046, 4.783], [1.147, 8.951, 8.167], [8.654, 9.207, 0.956], [3.4, 7.93, 6.758], [4.198, 2.515, 1.866], [10.401, 6.273, 7.692], [3.048, 7.769, 4.306], [1.399, 0.54, 9.59], [5.915, 4.496, 2.726], [3.325, 2.608, 10.013], [1.784, 6.818, 1.756], [8.188, 5.506, 3.374], [4.224, 7.43, 1.586], [3.766, 4.715, 8.193], [5.569, 9.161, 4.941], [1.632, 2.829, 8.253], [4.866, 4.369, 5.552], [6.663, 7.733, 7.095], [3.609, 5.142, 3.377], [1.975, 1.052, 3.583], [5.323, 6.714, 9.586], [9.986, 6.404, 0.026], [1.939, 5.426, 5.933], [3.525, 0.002, 5.76], [4.716, 2.518, 7.543], [0.603, 9.999, 1.511], [9.85, 7.418, 2.497], [7.706, 2.358, 7.108], [9.328, 8.995, 7.086]], "O": [[6.304, 5.075, 7.831], [5.925, 6.592, 4.634], [4.46, 9.488, 8.895], [10.21, 5.239, 4.895], [9.939, 9.919, 3.585], [0.753, 7.785, 5.784], [6.11, 3.292, 10.454], [5.429, 0.842, 10.377], [4.453, 0.118, 3.112], [2.475, 8.895, 10.508], [0.503, 2.926, 0.193], [8.312, 3.037, 4.495], [6.937, 10.433, 2.799], [10.154, 2.095, 2.461], [10.014, 1.085, 8.136], [8.05, 4.931, 6.179], [8.549, 0.504, 5.417], [2.96, 2.51, 5.442], [2.761, 6.736, 9.692], [0.151, 4.705, 2.069], [7.094, 7.845, 2.452], [6.108, 9.137, 0.396], [2.874, 0.52, 1.09], [8.202, 1.827, 9.896], [7.03, 6.047, 0.886]], "Si": [[5.395, 6.48, 0.678], [0.061, 7.975, 7.264], [0.148, 6.257, 1.57], [1.634, 2.224, 9.878], [7.441, 4.798, 2.036], [4.807, 2.264, 0.171], [3.983, 5.603, 9.561], [7.127, 9.304, 1.665], [6.594, 7.877, 5.389], [3.344, 1.112, 2.514], [5.103, 4.185, 7.203], [9.419, 5.926, 9.098], [2.785, 7.468, 0.571], [0.372, 2.242, 7.271], [5.759, 10.048, 9.65], [7.65, 1.828, 5.452], [4.358, 4.188, 2.027], [3.923, 8.973, 5.454], [6.51, 6.603, 8.36], [7.772, 3.31, 10.223], [1.74, 10.268, 0.358], [2.28, 7.118, 5.731], [9.955, 9.101, 2.071], [8.503, 3.825, 7.331], [5.812, 10.598, 3.989], [3.148, 6.834, 2.899], [5.321, 5.196, 4.188], [0.733, 10.584, 8.074], [2.239, 0.983, 5.268], [8.723, 4.606, 4.718], [8.362, 7.202, 3.358], [3.327, 3.063, 8.379], [7.88, 8.674, 7.934], [0.295, 5.163, 6.384], [10.131, 3.324, 1.461]]}}, "structure_relaxed_by_dft": {"cubic_cell_side_angstrom": 10.617, "positions_angstrom": {"Al": [[3.066, 4.257, 5.1], [8.15, 1.034, 8.368], [0.357, 0.641, 2.87], [4.615, 1.529, 6.03], [8.467, 7.441, 0.304], [9.144, 9.525, 5.22], [3.008, 8.545, 8.479]], "N": [[4.308, 5.066, 0.547], [6.062, 1.364, 4.934], [10.185, 3.627, 6.831], [8.445, 3.77, 1.116], [8.558, 4.384, 8.985], [8.05, 7.195, 9.076], [0.995, 0.838, 6.452], [7.189, 10.073, 8.631], [8.18, 8.031, 4.787], [1.14, 8.935, 8.175], [8.658, 9.197, 0.942], [3.392, 7.929, 6.761], [4.189, 2.52, 1.866], [10.393, 6.271, 7.686], [3.048, 7.773, 4.303], [1.389, 0.537, 9.578], [5.901, 4.504, 2.715], [3.321, 2.612, 10.006], [1.788, 6.807, 1.746], [8.175, 5.498, 3.374], [4.223, 7.425, 1.589], [3.761, 4.716, 8.176], [5.566, 9.159, 4.932], [1.633, 2.817, 8.245], [4.869, 4.357, 5.546], [6.663, 7.723, 7.085], [3.602, 5.145, 3.381], [1.974, 1.047, 3.586], [5.331, 6.704, 9.577], [9.986, 6.391, 0.029], [1.94, 5.424, 5.924], [3.53, 0.01, 5.751], [4.718, 2.512, 7.543], [0.612, 9.981, 1.523], [9.846, 7.406, 2.496], [7.694, 2.352, 7.101], [9.32, 8.994, 7.087]], "O": [[6.309, 5.066, 7.821], [5.909, 6.595, 4.624], [4.449, 9.476, 8.89], [10.203, 5.237, 4.892], [9.929, 9.902, 3.585], [0.751, 7.788, 5.778], [6.105, 3.288, 10.448], [5.42, 0.84, 10.372], [4.447, 0.11, 3.082], [2.481, 8.902, 10.502], [0.502, 2.926, 0.195], [8.304, 3.03, 4.491], [6.937, 10.429, 2.788], [10.15, 2.09, 2.469], [9.998, 1.079, 8.125], [8.046, 4.929, 6.171], [8.53, 0.492, 5.415], [2.958, 2.508, 5.441], [2.767, 6.755, 9.669], [0.155, 4.697, 2.078], [7.097, 7.844, 2.447], [6.102, 9.118, 0.391], [2.846, 0.555, 1.083], [8.198, 1.822, 9.895], [7.03, 6.042, 0.88]], "Si": [[5.392, 6.486, 0.676], [0.059, 7.971, 7.261], [0.154, 6.248, 1.57], [1.635, 2.221, 9.871], [7.432, 4.791, 2.033], [4.8, 2.261, 0.176], [3.984, 5.603, 9.542], [7.133, 9.301, 1.65], [6.589, 7.873, 5.381], [3.334, 1.118, 2.513], [5.106, 4.174, 7.197], [9.416, 5.915, 9.094], [2.787, 7.473, 0.57], [0.371, 2.239, 7.264], [5.75, 10.037, 9.643], [7.634, 1.821, 5.446], [4.345, 4.196, 2.019], [3.92, 8.972, 5.459], [6.508, 6.597, 8.351], [7.769, 3.307, 10.214], [1.73, 10.268, 0.356], [2.28, 7.116, 5.725], [9.95, 9.089, 2.065], [8.492, 3.821, 7.324], [5.803, 10.592, 3.971], [3.148, 6.836, 2.897], [5.315, 5.193, 4.185], [0.729, 10.567, 8.065], [2.237, 0.979, 5.268], [8.717, 4.6, 4.71], [8.357, 7.193, 3.358], [3.326, 3.062, 8.373], [7.873, 8.668, 7.934], [0.298, 5.165, 6.38], [10.119, 3.319, 1.465]]}}, "run_times": ["melt and quench on the learned potential PET-MAD-S 1.6 (with VASP's single points, to correct its pressure), 6 runs (97 to 104 atoms): 4,328 to 9,975 s each on 4 vCPUs (AMD EPYC, Intel Xeon).", "r²SCAN+rVV10 relaxation in VASP, 6 runs (97 to 104 atoms): 237 to 324 s each on 16 vCPUs (AMD EPYC, Intel Xeon).", "r²SCAN response to a field in VASP, 4 runs (99 to 104 atoms): 516 to 1,308 s each on 16 vCPUs (AMD EPYC, Intel Xeon).", "r²SCAN+rVV10 force constants in VASP, 4 runs (99 to 104 atoms): 368 to 722 s each on 16 vCPUs (AMD EPYC).", "r²SCAN+rVV10 elastic constants in VASP, 6 runs (97 to 104 atoms): 475 to 912 s each on 16 vCPUs (AMD EPYC, Intel Xeon).", "HSE06 levels in VASP, 4 runs (99 to 104 atoms): 88 to 159 s each on 16 vCPUs (AMD EPYC, Intel Xeon).", "r²SCAN optical spectrum in VASP, 4 runs (99 to 104 atoms): 246 to 602 s each on 16 vCPUs (AMD EPYC, Intel Xeon)."]}